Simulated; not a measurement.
{"formula": "U3Rh4Sn13", "space_group": "Pm-3n", "property": "magnetic ground state among collinear orders", "method": {"name": "r²SCAN", "program": "dft", "known_error": "On compounds of Ce, Yb and the actinides in our tests, it told rightly whether a magnet has a net moment or is an antiferromagnet in 29 of 41, and gave moments to 30 of 43 that have no magnetic order. Its competing phases and elements may have used any of our builds. Put on one zero, their energies agreed within 0.13 meV per atom in nine of ten, but about one magnetic run in fifty ended in another state."}, "notes": ["The moments are spins alone, and a site's is that within a sphere whose radius is about 0.4 of its atom's shortest bond.", "The values with spin–orbit coupling rest on a further run, with no atom moved and the spins started along c. All the others leave it out. A small change in an actinide's spin doesn't show that the coupling matters little.", "A partly filled 5f shell has several states in r²SCAN, and a calculation can end in one that is up to 0.1 eV per atom above the lowest, with another gap and another ranking of the magnetic orders. In our tests, r²SCAN's volumes for metals with moments on uranium ran from 4% too small to 7% too large.", "The moments on uranium are the spins alone, without the orbital moment, which opposes the spin and is usually as large or larger. The real moments on uranium, and their order, may be quite different, and in many such metals they vanish.", "DFT can miss strong correlation in the 5f bands of uranium, so the real states at the Fermi level may be quite different.", "r²SCAN can give a metal moments that are too large, or that the real one lacks, and can choose the wrong order."], "caution": "Some of these results are doubtful; see the notes after them.", "values": {"magnetic_order": "antiferromagnetic", "kind_of_order_is_decided_in_this_method": false, "net_moment_μB_per_formula_unit": 0.0, "site_moments_μB": {"U": [2.72, -2.72]}, "with_spin_orbit": {"sizes_of_spin_moments_μB": {"U": 2.55}}, "without_it_on_the_same_k_points": {"sizes_of_spin_moments_μB": {"U": 2.72}}, "list_of_orders_from_another_structure_or_filling": [{"order": "the ground state's order (spins opposed in half of the U–U pairs at 4.85 Å and half at 5.94 Å)", "energy_meV_per_magnetic_atom": -281}, {"order": "spins opposed in 2/3 of the U–U pairs at 4.85 Å and half at 5.94 Å", "energy_meV_per_magnetic_atom": -251}, {"order": "spins opposed in 1/3 of the U–U pairs at 4.85 Å and 2/3 at 5.94 Å", "energy_meV_per_magnetic_atom": -249}, {"order": "spins opposed in 1/3 of the U–U pairs at 4.85 Å and 1/3 at 5.94 Å", "energy_meV_per_magnetic_atom": -233}, {"order": "spins opposed in all of the U–U pairs at 4.85 Å and half at 5.94 Å", "energy_meV_per_magnetic_atom": -206}, {"order": "parallel spins", "energy_meV_per_magnetic_atom": 0}]}, "structure": {"cell": {"a": 9.707}, "sites": [["U", "6c", 0.25, 0, 0.5], ["Rh", "8e", 0.25, 0.25, 0.25], ["Sn", "2a", 0, 0, 0], ["Sn", "24k", 0, 0.1532, 0.3096]], "relaxed_in": "r²SCAN", "starting_structure": "a calculated one from the Materials Project"}, "ground_state": {"method": "r²SCAN", "program": "dft", "energy_above_hull_meV_per_atom": 15}, "notes_on_the_results": {"notes": ["By their coarse meshes of k-points, the list's energies can be several meV off.", "The runs in the list of orders had another structure, spin state or filling of the orbitals than the ground state, so their energies don't measure the coupling of its spins.", "Spins are opposed in half of the U–U pairs at 4.85 Å and in half at 5.94 Å. The spins form (111) layers 2.8 Å apart, two up and two down.", "This is the lowest state found from nine collinear starts. The list's distances and energies, per U, are from rougher runs with fewer k-points, on the structure relaxed from parallel spins. With the full k-points, this state lies 280 meV per U below parallel spins. Relaxing the crystal in its magnetic order failed or led to another order, so its structure is not its own minimum. The list leaves out further states, from −192 up.", "Its orders lie further apart than couplings of spins could put them, mostly by their fillings of the 5f orbitals, so the order is in doubt."]}}